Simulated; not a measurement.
{"film": "amorphous silicon oxycarbide with 9% C and no H", "guest": "Pd", "charge": "0", "method": "Plane-wave PAW DFT in our DFT code, at Γ, in fixed periodic cells with one added atom of the guest. Many starts were proposed by a learned potential, and r²SCAN found every structure here, with a cutoff of 330 eV, coarse grids and a held total spin. Energies are single points at those structures, with a free spin and the program's search for lower electronic states, in r²SCAN, r²SCAN+rVV10 and PBEsol at 570 eV, and in HSE06 and DD-PBE0 at 510 eV. (The cutoffs are smooth, and the program's warnings quote their upper ends, 10% higher.) Another method may prefer another site, spin or path than r²SCAN's. DD-PBE0 is PBE0 with 1/ε∞ of exact exchange, here 0.39. A full shell with a wide gap was tested for a magnetic state only in r²SCAN. There is no spin–orbit coupling, and no thermal or zero-point term. A cell's highest filled and lowest empty Kohn–Sham levels are given where they lie at the guest, shifted for its images, which can put them outside the gap.", "cells": "The film is modelled by 5 periodic cells, with no surface, which were chosen from 12 for a low energy and a wide gap. Each was built from chosen groups, with no dangling bond, by Wooten, Winer and Weaire's bond switching on our own rough springs, at a chosen 2.3 g/cm³, so its chemistry is assumed, and a deposited film has more defects. The learned potential PET-MAD-S 1.6 then relaxed each, with or without a brief anneal, and kept whichever of 50 or more local disturbances lowered it, and r²SCAN+rVV10 relaxed it to zero stress. This record uses 3 of them.", "check_against_measurements": "This film and charge haven't been checked. In the method's main check, which it missed, singly charged ions' barriers in SiO₂ and As₂Se₃ were about a quarter too low. Six looser comparisons were from 56% too low to 31% too high, and four disputed or doubtful measurements were missed by factors of 2 to 9.", "known_errors": "Cells' barriers scatter by a median 21% of their mean. A missed chain leaves a barrier too high, and a missed site too low. Searched twice as hard from another seed, 11 barriers under 2.8 eV moved by a mean of 7% (37% at worst). Higher ones are usually too high: 11 moved by a mean of 12% (39% at worst), mostly downwards. The RPA, at r²SCAN's structures, differed from 113 full shells' barriers by a mean of 4%, and VASP's r²SCAN from 14 barriers by 1%. In cells four times as large, 9 barriers at charge +1 moved by a mean of 1.4%, and 3 other saddles weren't found again. Real films have rarer and deeper traps, and other defects, than a few small cells do.", "film_alone": {"atoms_in_a_cell": {"Si": 42, "C": 10, "O": 64}, "density_g_per_cm3": 2.38, "r²SCAN_permittivity_at_Γ_as_a_median_of_three_cells": {"static": 4.67, "optical": 2.57}, "gap_at_Γ_eV": {"r²SCAN": 5.34, "r²SCAN+rVV10": 5.29, "PBEsol": 4.69, "HSE06": 6.15, "DD-PBE0": 8.11}}, "definitions": "A cell's barrier is the highest top on the lowest chain of hops found that takes the guest from its lowest site to a site at least 10 Å away, and counts from the lowest site. The search, in r²SCAN, pulled the guest from the low sites in many directions, ran elastic bands between some of them, converged the saddles that mattered, and relaxed to both sides of each. The other methods were run only at the first site and r²SCAN's one or two highest tops, so they can miss their own highest. It's that atom's own barrier, with no field and no other defect. The charge is the whole cell's, and the barrier has no correction for its images. The film's strain energy is that of its atoms as they stand, with the guest taken away, over the untouched film. Its lasting change compares the last site with the first, each emptied and relaxed. Two of the film's atoms count as bonded up to 0.33 Å over their covalent radii's sum, unless both are Si, Ge, B or P and they share two or more N, O or C neighbours. A bond is listed as broken or made only if their distance also changes by over 0.5 Å, and a metal's contacts with metals, Si or Ge aren't listed.", "this_charge's_mean_energy_over_the_stablest_at_mid-gap_eV": {"r²SCAN": 0.0, "HSE06": 0.0}, "mean_barrier_eV": {"r²SCAN+rVV10": 1.49, "PBEsol": 1.72, "HSE06": 1.18, "DD-PBE0": 1.06}, "methods_spread_percent_of_r²SCAN's": 46, "methods_agree_on_the_cells'_order": false, "rates": {"about": "log₁₀ of the rate a second of such a move, from each method's mean barrier, with an assumed prefactor of 10¹³ a second, no field, and the film and the charge unchanged. An error of 0.2 eV is 1.5 powers of ten at 400 °C.", "100 °C": {"r²SCAN": -6.3, "r²SCAN+rVV10": -7.1, "PBEsol": -10.2, "HSE06": -2.9, "DD-PBE0": -1.3, "r²SCAN's_slowest_and_fastest_cells": [-8.8, -4.9]}, "400 °C": {"r²SCAN": 2.3, "r²SCAN+rVV10": 1.8, "PBEsol": 0.1, "HSE06": 4.2, "DD-PBE0": 5.1, "r²SCAN's_slowest_and_fastest_cells": [0.9, 3.1]}}, "by_cell": {"cell 1": {"search": "179 pulls and 9 bands met 51 sites and 13 converged saddles, in 4,963 force calls, of which the last 3,682 gained little or nothing.", "barrier_eV": {"r²SCAN": 1.33, "r²SCAN+rVV10": 1.35, "PBEsol": 1.69, "HSE06": 1.14, "DD-PBE0": 1.06}, "r²SCAN": {"lowest_site": {"neighbours_Å": "C 2.11, Si 2.21, O 2.50", "guest's_Bader_charge_e": -0.27, "cell's_moment_μB": 0, "lowest_empty_level": {"over_the_film's_valence_edge_eV": 4.65, "share_on_the_guest": 0.35}, "film's_strain_energy_eV": 2.04}, "highest_top": {"distance_from_the_lowest_site_Å": 6.3, "film's_bonds_changed_since_then": {"made": {"Si–C": 1}}, "neighbours_Å": "O 2.37", "guest's_Bader_charge_e": 0.06, "cell's_moment_μB": 0, "highest_filled_level": {"over_the_film's_valence_edge_eV": 3.75, "share_on_the_guest": 0.92}, "film's_strain_energy_eV": 0.04, "atoms_within_3.6_Å_of_the_guest_xyz": "O -1.93 -0.78 1.13; O 2.28 -1.28 1.11; O 0.79 -2.24 -1.57; O 0.06 -1.65 2.55; Si 1.53 -1.03 2.50; O 1.53 0.55 2.81; Si -1.50 -1.39 2.59; O -0.91 3.31 0.36; O 2.96 -0.91 -1.54"}, "hops": [{"top_eV": 1.17, "neighbours_at_the_top_Å": "O 2.17, Si 2.31, O 2.59, O 2.61", "next_site_eV": 0.66, "neighbours_there_Å": "O 2.07, O 2.14, Si 2.33", "guest_moves_Å": 3.9, "film's_largest_move_Å": 0.9, "lesser_sites_passed": 1}, {"top_eV": 1.33, "neighbours_at_the_top_Å": "O 2.37", "next_site_eV": 0.6, "neighbours_there_Å": "O 2.15, O 2.17, Si 2.31, O 2.51", "guest_moves_Å": 3.9, "film's_largest_move_Å": 0.5, "lesser_sites_passed": 2}, {"top_eV": 1.24, "neighbours_at_the_top_Å": "O 2.18, O 2.31, Si 2.43", "next_site_eV": 1.1, "neighbours_there_Å": "O 2.40, O 2.53", "guest_moves_Å": 4.4, "film's_largest_move_Å": 0.4, "lesser_sites_passed": 1}], "film's_bonds_changed_at_the_end": {"made": {"Si–C": 1}}, "lasting_change_in_the_film_eV": 0.0}}, "cell 2": {"search": "213 pulls and 23 bands met 62 sites and 27 converged saddles, in 8,191 force calls, of which the last 3,996 gained little or nothing.", "barrier_eV": {"r²SCAN": 1.35, "r²SCAN+rVV10": 1.45, "PBEsol": 1.69, "HSE06": 1.1, "DD-PBE0": 0.98}, "r²SCAN": {"lowest_site": {"neighbours_Å": "C 2.13, Si 2.22, O 2.31, Si 2.48, O 2.56", "guest's_Bader_charge_e": -0.26, "cell's_moment_μB": 0, "highest_filled_level": {"over_the_film's_valence_edge_eV": 1.24, "share_on_the_guest": 0.62}, "lowest_empty_level": {"over_the_film's_valence_edge_eV": 4.29, "share_on_the_guest": 0.39}, "film's_strain_energy_eV": 2.03, "atoms_within_3.6_Å_of_the_guest_xyz": "C 0.28 0.71 -1.99; Si 2.05 0.84 0.18; O -2.21 -0.38 -0.54; Si -1.59 0.53 -1.83; O -0.74 0.90 2.28; O 1.93 1.11 1.80; O -0.70 2.84 0.53; O 3.00 -0.43 -0.15; Si 0.79 0.77 2.91; Si 0.99 2.41 -1.95; Si -1.52 2.28 1.81; Si 1.35 -0.34 -3.13; C 2.54 2.30 -0.87"}, "highest_top": {"distance_from_the_lowest_site_Å": 9.1, "film's_bonds_changed_since_then": {"made": {"Si–C": 1}}, "neighbours_Å": "O 2.24", "guest's_Bader_charge_e": 0.04, "cell's_moment_μB": 0, "highest_filled_level": {"over_the_film's_valence_edge_eV": 3.43, "share_on_the_guest": 0.94}, "film's_strain_energy_eV": 0.04}, "hops": [{"top_eV": 1.19, "neighbours_at_the_top_Å": "O 2.25, O 2.46", "next_site_eV": 0.89, "neighbours_there_Å": "O 2.06, O 2.25, Si 2.40", "guest_moves_Å": 6.1, "film's_largest_move_Å": 0.8, "lesser_sites_passed": 2}, {"top_eV": 1.32, "neighbours_at_the_top_Å": "O 2.23", "next_site_eV": 0.72, "neighbours_there_Å": "O 2.08, O 2.14, Si 2.29", "guest_moves_Å": 2.6, "film's_largest_move_Å": 0.6, "lesser_sites_passed": 1}, {"top_eV": 1.26, "neighbours_at_the_top_Å": "O 2.28, O 2.42, O 2.55, Si 2.76", "next_site_eV": 1.07, "neighbours_there_Å": "O 2.31, Si 2.43, O 2.51, O 2.53", "guest_moves_Å": 1.5, "film's_largest_move_Å": 0.4}, {"top_eV": 1.3, "neighbours_at_the_top_Å": "O 2.40, O 2.50, C 2.69, Si 2.80", "next_site_eV": 0.88, "neighbours_there_Å": "O 2.19, O 2.44, Si 2.51", "guest_moves_Å": 5.0, "film's_largest_move_Å": 0.4, "lesser_sites_passed": 2}, {"top_eV": 1.35, "neighbours_at_the_top_Å": "O 2.24", "next_site_eV": 1.04, "neighbours_there_Å": "O 2.40, Si 2.42, O 2.50, O 2.63", "guest_moves_Å": 3.6, "film's_largest_move_Å": 0.2, "lesser_sites_passed": 1}], "film's_bonds_changed_at_the_end": {"made": {"Si–C": 1}}, "lasting_change_in_the_film_eV": 0.0}}, "cell 3": {"search": "7 paths that a learned potential proposed, 401 pulls (14 of them drawing together atoms of the film that had lost a bond) and 44 bands met 96 sites and 40 converged saddles, in 13,232 force calls, of which the last 3,791 gained little or nothing. It had gone on from a lower site that was found after it first ended.", "barrier_eV": {"r²SCAN+rVV10": 1.66, "PBEsol": 1.79, "HSE06": 1.32, "DD-PBE0": 1.15}, "r²SCAN": {"lowest_site": {"film's_bonds_changed": {"broken": {"Si–C": 2}}, "neighbours_Å": "C 2.11, C 2.11, O 2.12, O 2.18", "guest's_Bader_charge_e": 0.52, "cell's_moment_μB": 0, "highest_filled_level": {"over_the_film's_valence_edge_eV": 1.12, "share_on_the_guest": 0.53}, "lowest_empty_level": {"over_the_film's_valence_edge_eV": 3.68, "share_on_the_guest": 0.42}, "film's_strain_energy_eV": 3.38}, "highest_top": {"distance_from_the_lowest_site_Å": 3.2, "film's_bonds_changed_since_then": {"made": {"Si–C": 2}}, "neighbours_Å": "O 2.42, O 2.49", "guest's_Bader_charge_e": 0.09, "cell's_moment_μB": 0, "highest_filled_level": {"over_the_film's_valence_edge_eV": 3.55, "share_on_the_guest": 0.9}, "film's_strain_energy_eV": 0.11, "atoms_within_3.6_Å_of_the_guest_xyz": "O 0.46 2.23 0.83; O -0.94 -0.58 2.24; O -0.48 -2.53 0.68; O 2.72 -0.55 0.28; Si -0.26 -2.04 2.20; Si 2.44 -0.94 1.85; O 2.33 2.17 -1.05; Si -2.33 0.25 2.40; O 1.33 -1.97 2.40; O 2.17 0.41 2.64; Si 1.90 2.85 0.35; Si -0.49 2.84 2.03"}, "hops": [{"neighbours_at_the_top_Å": "C 2.13, O 2.15, C 2.24, Si 2.29", "neighbours_there_Å": "C 2.11, Si 2.16, C 2.25, O 2.29", "guest_moves_Å": 0.2, "film's_largest_move_Å": 1.3}, {"neighbours_at_the_top_Å": "Si 2.13, C 2.45, C 2.47, O 2.65, Si 2.71", "neighbours_there_Å": "Si 2.22, C 2.26, O 2.44, Si 2.50, O 2.54, O 2.64", "guest_moves_Å": 1.3, "film's_largest_move_Å": 1.3}, {"neighbours_at_the_top_Å": "O 2.42, O 2.49", "neighbours_there_Å": "O 2.09, O 2.13, Si 2.23", "guest_moves_Å": 3.9, "film's_largest_move_Å": 0.8, "lesser_sites_passed": 1}, {"neighbours_at_the_top_Å": "O 2.28, O 2.51", "neighbours_there_Å": "O 2.19, Si 2.27, O 2.30", "guest_moves_Å": 3.5, "film's_largest_move_Å": 0.6}, {"neighbours_at_the_top_Å": "O 2.38, O 2.56, O 2.59, O 2.64", "neighbours_there_Å": "O 2.22, O 2.25, Si 2.31, O 2.62", "guest_moves_Å": 2.3, "film's_largest_move_Å": 0.6, "lesser_sites_passed": 2}, {"neighbours_at_the_top_Å": "O 2.24, O 2.46, O 2.54", "neighbours_there_Å": "O 2.22, O 2.23", "guest_moves_Å": 1.8, "film's_largest_move_Å": 0.3}], "film's_bonds_changed_at_the_end": {"made": {"Si–C": 2}}, "lasting_change_in_the_film_eV": -2.81}}}, "run_times": ["further relaxations at one charge, in r²SCAN at the searches' cutoff, in our DFT code, 3 runs (117 atoms): 79 to 113 s each on one H100.", "a stretch of the search for hops, in r²SCAN at the searches' cutoff, in our DFT code, 5 runs (117 atoms): 479 to 1,108 s each on one H100.", "single points in r²SCAN, with the search for lower states, in our DFT code, 9 runs (116 to 117 atoms): 131 to 889 s each on 8 vCPUs (AMD EPYC 9755).", "single points in r²SCAN, then r²SCAN+rVV10, then PBEsol, with the search for lower states, in our DFT code, 9 runs (117 atoms): 165 to 405 s each on 8 vCPUs (AMD EPYC 9755).", "single points in HSE06, then DD-PBE0, with the search for lower states, in our DFT code, 9 runs (117 atoms): 30 to 50 s each on one H100.", "relaxations of the film with the guest taken out, in r²SCAN at the searches' cutoff, in our DFT code, 4 runs (116 atoms): 112 to 188 s each on 4 vCPUs (AMD EPYC 9755).", "bands that could complete a lower chain, in r²SCAN at the searches' cutoff, in our DFT code, 3 runs (117 atoms): 35 to 54 s each on one H100.", "searches for saddles and their ends with a learned potential, and not DFT, 2 runs (117 atoms): 93 to 134 s each on one shared H100.", "saddles from proposed paths, in r²SCAN at the searches' cutoff, in our DFT code (117 atoms): 119 s on one H100."]}